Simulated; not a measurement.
{"formula": "Cs4Pb3F10", "space_group": "I4/mmm", "property": "electric field gradients and quadrupole couplings", "method": {"name": "r²SCAN", "program": "dft", "known_error": "In our tests on 74 crystals, 83 quadrupole couplings of various elements lay typically 10% from the measured ones, and within 25% four times in five, though small ones can be far off."}, "notes": ["The gradients are for atoms at rest. Vzz is the tensor's principal value of largest size. A coupling is the size of eQVzz/h, for the isotope's tabulated quadrupole moment Q (Stone, IAEA, INDC(NDS)-0833, 2021). A site's number counts its element's sites in the structure's order.", "Spin–orbit coupling is left out, which can move the gradients at and beside Pb. In our tests it moved some heavy elements' by next to nothing, and Bi's in Bi₂Se₃ by over half.", "We haven't compared a gradient at Pb1 and Pb2 with measurement, so the known error doesn't cover it.", "The remaining notes are on the crystal's structure and ground state.", "Without spin–orbit coupling, the gap in r²SCAN of a halide of Tl or Pb is typically about 10% too narrow.", "With spin–orbit coupling a gap in r²SCAN is usually too narrow, so it needn't be nearer the real one than the gap without."], "values": {"sites": {"Cs1": {"Vzz_1e21_V_per_m2": -6.46, "asymmetry": 0.0, "Vzz_axis": "along c (towards a neighbouring F)", "isotope": "133Cs", "quadrupole_coupling_size_MHz": 0.536, "highest_NQR_line_MHz": 0.115}, "Cs2": {"Vzz_1e21_V_per_m2": 0.75, "asymmetry": 0.0, "Vzz_axis": "along c", "isotope": "133Cs", "quadrupole_coupling_size_MHz": 0.062, "highest_NQR_line_MHz": 0.013}, "Pb1": {"Vzz_1e21_V_per_m2": -1.2, "asymmetry": 0.0}, "Pb2": {"Vzz_1e21_V_per_m2": -3.63, "asymmetry": 0.0}, "F1": {"Vzz_1e21_V_per_m2": 3.75, "asymmetry": 0.03}, "F2": {"Vzz_1e21_V_per_m2": 3.58, "asymmetry": 0.0}, "F3": {"Vzz_1e21_V_per_m2": 1.71, "asymmetry": 0.0}, "F4": {"Vzz_1e21_V_per_m2": 3.79, "asymmetry": 0.07}}}, "structure": {"cell": {"a": 4.832, "c": 34.177}, "sites": [["Cs", "4e", 0, 0, 0.296], ["Cs", "4e", 0, 0, 0.4302], ["Pb", "2a", 0, 0, 0], ["Pb", "4e", 0, 0, 0.1423], ["F", "4c", 0, 0.5, 0], ["F", "4e", 0, 0, 0.0707], ["F", "4e", 0, 0, 0.2124], ["F", "8g", 0, 0.5, 0.1412]], "relaxed_in": "r²SCAN", "starting_structure": "a calculated one from the Alexandria database"}, "ground_state": {"method": "r²SCAN", "program": "dft", "energy_above_hull_meV_per_atom": 11, "magnetic_order": "none"}, "run_times": {"this_property": ["r²SCAN single point with electric field gradients (17 atoms, 128 k-points): 29 s on 4 vCPUs (Intel Xeon)."]}}